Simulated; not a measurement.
{"formula": "SrCaZr8(PO4)12", "space_group": "P-1", "property": "effective masses", "method": {"name": "r²SCAN without spin–orbit coupling or phonons, as the bare bands' conductivity masses, averaged over each edge's carriers at 300 K", "program": "The DFT code and BoltzTraP2 26.3.1"}, "notes": ["A carrier's mass is the harmonic mean over directions.", "The distance to the next band is the least at one k-point, among the states within 0.1 eV of the edge.", "A density-of-states mass gives the effective density of states at 300 K, and can lie under the conductivity mass where a band isn't parabolic.", "Values are capped at 50 mₑ. A heavier mass is only rough, and the interpolation's noise can make it far too light.", "The calculated cell is nearly 2 copies of a smaller one. That folds the bands, so the next band can be the same one, brought from another wavevector.", "The remaining notes are on the crystal's structure and ground state.", "The gap in r²SCAN is typically 20 to 30% too narrow, by our tests."], "caution": "Some of these results are doubtful; see the notes after them.", "structure": {"cell": {"a": 8.791, "b": 9.22, "c": 15.225, "alpha": 105.99, "beta": 89.99, "gamma": 118.46}, "sites": [["Sr", "1a", 0, 0, 0], ["Ca", "1f", 0.5, 0, 0.5], ["Zr", "2i", 0.0367, 0.0743, 0.6796], ["Zr", "2i", 0.2243, 0.4496, 0.077], ["Zr", "2i", 0.2773, 0.5552, 0.4277], ["Zr", "2i", 0.4618, 0.9246, 0.8215], ["P", "2i", 0.1654, 0.7581, 0.6223], ["P", "2i", 0.2286, 0.7587, 0.9858], ["P", "2i", 0.2466, 0.7607, 0.2742], ["P", "2i", 0.2605, 0.2444, 0.2298], ["P", "2i", 0.272, 0.2426, 0.515], ["P", "2i", 0.3338, 0.242, 0.8794], ["O", "2i", 0.0119, 0.4115, 0.4041], ["O", "2i", 0.0493, 0.7377, 0.9562], ["O", "2i", 0.0874, 0.7856, 0.2733], ["O", "2i", 0.0964, 0.0872, 0.2395], ["O", "2i", 0.141, 0.9122, 0.6256], ["O", "2i", 0.1681, 0.2171, 0.5949], ["O", "2i", 0.1769, 0.09, 0.4267], ["O", "2i", 0.2021, 0.5898, 0.1996], ["O", "2i", 0.1987, 0.5938, 1.0059], ["O", "2i", 0.2223, 0.2648, 0.1362], ["O", "2i", 0.2235, 0.2634, 0.9557], ["O", "2i", 0.241, 0.215, 0.787], ["O", "2i", 0.2548, 0.7812, 0.7148], ["O", "2i", 0.2819, 0.7475, 0.5471], ["O", "2i", 0.2914, 0.7511, 0.3701], ["O", "2i", 0.3056, 0.4132, 0.5002], ["O", "2i", 0.3012, 0.4101, 0.3081], ["O", "2i", 0.3184, 0.9165, 0.0727], ["O", "2i", 0.336, 0.7824, 0.9071], ["O", "2i", 0.3545, 0.086, 0.8782], ["O", "2i", 0.4081, 0.9126, 0.2581], ["O", "2i", 0.4196, 0.2191, 0.2304], ["O", "2i", 0.4488, 0.253, 0.539], ["O", "2i", 0.4877, 0.592, 0.0984]], "relaxed_in": "r²SCAN", "starting_structure": "a calculated one from the Materials Project"}, "values": {"electron_mass_mₑ": 21, "electron_masses_by_direction_mₑ": {"at 18° from the normal to the ac plane": 9.2, "at 7° from a": 31, "normal to the ab plane": "over 50"}, "electron_density_of_states_mass_mₑ": 8.7, "effective_density_of_conduction_states_at_300_K_per_cm3": 6.4e+20, "distance_to_the_next_conduction_band_eV": 0.04, "hole_mass_mₑ": 27, "hole_masses_by_direction_mₑ": {"at 7° from b": 25, "at 14° from the normal to the bc plane": 26, "at 17° from c": 30}, "hole_density_of_states_mass_mₑ": 20, "effective_density_of_valence_states_at_300_K_per_cm3": 2.2e+21, "distance_to_the_next_valence_band_eV": 0.0}, "ground_state": {"method": "r²SCAN", "program": "dft", "energy_above_hull_meV_per_atom": 1, "magnetic_order": "none"}, "notes_on_the_results": {"notes": ["Electrons: 9.24 mₑ at 18° from the normal to the ac plane, 31.1 at 7° from a and 320 normal to the ab plane, with a harmonic mean of 20.9. Their density-of-states mass, with all bands and valleys, is 8.71 mₑ. At the edge's own wavevector, the next band lies 0.11 eV higher. Among the states within 0.1 eV of the edge, that vertical distance falls to about 0.04 eV.", "The interpolation failed our checks on a uniform k-mesh of 60 points, so these masses are from one of 168, with any finer points near the band edges."], "on_the_method": {"known_error": "We have no test on bands as narrow as its electrons' and holes', whose masses depend strongly on the functional, and whose real carriers often hop as small polarons."}}, "run_times": {"this_property": ["r²SCAN single point with band energies, 11 runs (70 atoms, 12 k-points): from 55 s (bands at 31 k-points) to 5.0 min (bands at 320 k-points) on 16 vCPUs (Intel Xeon), summing to 39 min.", "BoltzTraP2, band interpolation and Boltzmann transport, 2 runs (70 atoms, 29 bands): 4 s (180 irreducible k-points) and 17 s (1,302 irreducible k-points) on 4 vCPUs (AMD EPYC).", "Together these used 10 vCPU-hours."]}}